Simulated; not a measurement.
{"film": "amorphous In–Ga–Zn oxide (In:Ga:Zn = 1:1:2)", "defect": "one added H", "method": "Plane-wave PAW DFT in VASP 6.6.1, with the potentials In_d, Ga_d_GW, Zn, O and H, at 450 eV, in a periodic amorphous cell of about 72 metal atoms, made self-consistent at the one k-point (¼, ¼, ¼). Each run begins with a rough one in PBEsol, which in a charged cell gives a BRMIX warning, as it starts from neutral atoms. Every run is a single point at a structure that r²SCAN relaxed in our DFT code, in a cell that a learned potential had quenched. A defect's structure is a minimum from a search about one site. It needn't be the lowest there, nor its charge the stable one. The cell has one defect for about 100 O, and a uniform background cancels any charge. Its O are matched to the perfect film's by the least movement, which also names any vacant site, and a distance from the defect is from the nearest of that site and its H. r²SCAN and LAK are meta-GGAs, and HSE06 is a screened hybrid. A shift is a core electron's binding energy, as XPS sees it, less its element's mean in the perfect cell. An initial-state shift has no hole, and is that of the depth of r²SCAN's 1s level, for the metals too. A shift with the hole comes from the cost in total energy of taking an electron from one atom's O 1s, In 3d, Ga 2p or Zn 2p shell and out of the cell, while the valence electrons relax, without spin, and the atoms and the other core electrons are held. That cost less the 1s level's depth is set against its mean over eight O, or two atoms of that metal, drawn at random from the perfect cell, and the difference is added to the initial-state shift. A defect's cell is aligned with the perfect one on the levels of the half of the atoms that lie furthest from the defect. The atoms described are any hydroxyl's O, the nearest metal to any H on metal and, where electrons are trapped, the nearby metal or pair of metals whose spheres gain most s electrons in r²SCAN. Beside an H, those must also match the metals that hold the electrons in our DFT code. If that leaves no O or no metal, the most changed one is added, which is that within 4 Å whose 1s level the defect moves most, up or down. In, Ga and Zn count as bonded to O within 2.65, 2.35 and 2.5 Å, and to H within 2.45, 2.2 and 2.25, and H to O within 1.3.", "film's_making": "The film is modelled by 8 cubic, periodic and stoichiometric cells of 162 atoms, with no surface and no hydrogen of their own. A learned potential cooled each from a melt, at 30 K/ps from 1,900 to 700 K, at no pressure. Most compositions were cooled more slowly, but those like this one then tend to crystallise. r²SCAN relaxed the cells to zero pressure, though a cube keeps a shear stress of about 1 GPa, and aged them: it put a vacancy (neutral, and +2) or a proton at each O, or a hydride beside each metal atom, relaxed, undid that and relaxed again, and kept any form that was over 0.04 eV lower with no O–O or metal–metal bond. A wider search can still find lower ones. A sputtered or ALD film isn't made so, and its structure may differ.", "known_errors": "An initial-state shift can have the wrong sign beside a defect: in our first 450 or so defects, r²SCAN's hole added 0.4 to 1.0 eV at a hydroxyl, and took 0.3 to 1.0 eV from a metal with trapped electrons, 0.2 ± 0.1 from a hydride's metal and 0.1 ± 0.2 from an O beside a vacancy. Beside a charged defect that was alone, with no free carriers, the shifts would be roughly 0.2 eV higher for each positive charge and lower for each negative one, which can be 100% of them, and that isn't added. The few drawn atoms leave the zero of the shifts with a hole unsure by about 0.04 eV, or 8% of a shift of 0.5 eV. In five defects' cells, a cutoff of 600 eV or four k-points moved r²SCAN's shifts by at most 0.01 eV, or 2% of their mean size. Between gases, such shifts were within about 5% of those of PySCF with all electrons, though each metal had only two or three gases. No larger cell was tried, and no second code has repeated a film.", "lab_check": "Against hydroxyls' measured O 1s shifts in eight crystalline hydroxides and oxyhydroxides, r²SCAN's were 14% (0.16 eV) off on average, mostly too small, which passes our bar of 25%. LAK's and HSE06's were 12% off. In amorphous InGaZnO₄, ZnGa₂O₄ and ZnAl₂O₄, seven separations of O 1s from a metal's line, less the same in that metal's own oxide, were 92% (0.23 eV) off in r²SCAN, which misses that bar, though the sources themselves scatter by 0.1 to 0.3 eV. The shifts of metal–metal bonds in GaSe and InSe had the right sign and were 33% too small, but are too few for a test. No shift at a vacancy or a hydride was checked.", "series": "XPS shifts: added H atoms in amorphous In–Ga–Zn oxide (In:Ga:Zn = 1:1:2)", "cell": {"name": "cell 2, site 115", "atoms_with_no_defect": "In18 Ga18 Zn36 O90", "side_Å": 12.79, "film's_density_g/cm³": 5.67}, "charge": "−1", "hydrogen_is": "H on metal", "atoms_within_4_Å_of_the_defect_or_described_below,_by_their_numbers_in_this_cell,_xyz_in_Å": "H 162: 0.00 0.00 0.00; Zn 44: -1.45 0.51 0.64; Zn 45: 1.02 1.17 0.97; Ga 30: 0.44 -1.96 0.92; O 124: 1.14 -0.51 2.07; O 125: -0.34 -2.49 -0.65; O 112: -0.87 2.42 0.50; Zn 49: 0.32 -1.62 -2.35; O 115: -2.91 -0.45 -0.18; O 114: 2.03 2.11 -0.44; O 120: -1.22 -0.54 -2.71; O 155: 2.03 -0.82 -2.09; Zn 65: 1.95 1.07 -2.12; O 111: -2.01 -0.21 2.46; O 154: 2.20 -2.53 0.68; O 76: 0.28 2.14 -2.74; Ga 18: -2.69 -1.23 -1.92; Zn 62: -0.43 -0.37 3.65; In 14: 0.35 3.49 -1.18; O 93: -0.26 -2.79 2.48; Zn 64: 2.99 -1.26 1.95; O 79: 1.72 2.60 2.24", "about_this_form": ["This form came from a search for H on metal, which usually isn't the lowest at this charge: in r²SCAN a hydroxyl beside a metal–metal bond is often lower.", "The film doesn't go back once this defect is undone, so its changes include a lasting rearrangement."], "atoms": [{"line": "O 1s of atom 154", "is": "the most changed O within 4 Å", "neighbours_(and_how_many_O_each_metal_has)": "Ga at 1.80 Å (4 O), Ga at 1.86 Å (4 O), Zn at 1.96 Å (4 O)", "from_the_defect_Å": 3.42, "in_the_perfect_film": "Ga at 1.83 Å (4 O), Ga at 1.86 Å (4 O), Zn at 1.87 Å (4 O)", "moved_from_there_Å": 0.09, "initial-state_shift_in_r²SCAN_eV": 0.07, "of_which_the_change_from_the_perfect_film_eV": -0.48, "shift_with_the_hole_eV": {"r²SCAN": 0.35, "LAK": 0.35, "HSE06": 0.34}}, {"line": "Zn 2p of atom 44", "is": "the nearest metal to an H on metal", "neighbours": "O at 1.93, 2.00 and 2.03 Å; H at 1.66 Å; nearest metal Zn at 2.57 Å", "from_the_defect_Å": 1.66, "in_the_perfect_film": "O at 1.94, 1.97, 2.00 and 2.03 Å; nearest metal Zn at 2.69 Å", "moved_from_there_Å": 0.28, "initial-state_shift_in_r²SCAN_eV": 0.62, "of_which_the_change_from_the_perfect_film_eV": 0.54, "shift_with_the_hole_eV": {"r²SCAN": 0.24, "LAK": 0.23, "HSE06": 0.24}}], "other_atoms_within_4_Å": {"columns": "the atom (and its neighbours), its distance from the defect in Å, its initial-state shift in r²SCAN, and the change in that from the perfect film, in eV", "rows": ["Zn 45 (4 O and 1 H, was 4 O) 1.83 0.50 0.18", "Ga 30 (4 O) 2.21 0.22 0.31", "O 124 (GaZn3, was GaZn2) 2.42 0.15 -0.03", "O 125 (Ga2Zn) 2.60 -0.46 0.03", "O 112 (InGaZn2) 2.62 0.01 -0.09", "Zn 49 (4 O) 2.87 -0.42 0.11", "O 115 (InGaZn2) 2.95 0.20 0.00", "O 114 (InZn3) 2.96 -0.01 -0.13", "O 120 (InGaZn) 3.02 -0.65 0.08", "O 155 (Zn3) 3.03 -0.64 0.03", "Zn 65 (4 O) 3.07 -0.46 0.01", "O 111 (In2Zn2) 3.18 -0.04 0.14", "O 76 (In2Zn2) 3.49 -0.32 -0.01", "Ga 18 (4 O) 3.53 -0.38 0.04", "Zn 62 (4 O, was 3 O) 3.69 0.18 -0.18", "In 14 (6 O) 3.70 -0.15 -0.04", "O 93 (In2Ga) 3.74 0.20 -0.03", "Zn 64 (4 O) 3.78 0.26 -0.53", "O 79 (GaZn3) 3.84 0.42 -0.06"]}, "initial-state_shifts_in_r²SCAN_of_the_cell's_90_O": {"mean_change_from_the_perfect_film_of_the_12_within_4_Å_eV": -0.05, "greatest_eV": {"here": 0.83, "at_the_same_sites_in_the_perfect_film": 0.83}, "number_over_+0.8_eV": {"here": 1, "at_the_same_sites_in_the_perfect_film": 2}}, "rough_addition_to_the_shifts_beside_the_defect_if_it_were_alone,_with_no_background_or_free_carriers,_as_a_point_charge_in_the_film's_calculated_static_permittivity_eV": -0.23, "mean_seconds_for_one_hole_on_16_vCPUs,_with_the_last_two_starting_from_r²SCAN's_orbitals": {"the start in PBEsol": 237, "r²SCAN": 440, "LAK": 468, "HSE06": 2582}, "run_times": ["r²SCAN ground state, with core levels and field gradients, in VASP, 2 runs (162 to 163 atoms): 608 to 734 s each on 16 vCPUs (AMD EPYC, Intel Xeon).", "single points with a core hole in r²SCAN, then LAK, then HSE06, in VASP, 2 runs (163 atoms): 3,114 to 4,342 s each on 16 vCPUs (AMD EPYC, Intel Xeon).", "LAK ground state, with core levels and field gradients, in VASP (163 atoms): 710 s on 16 vCPUs (Intel Xeon).", "HSE06 ground state, with core levels and field gradients, in VASP (163 atoms): 4,069 s on 16 vCPUs (AMD EPYC)."]}